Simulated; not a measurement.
{"formula": "BiMg2CrO6", "space_group": "Cmcm", "property": "Raman spectrum", "method": {"name": "harmonic modes at Γ, from force constants by displacements in r²SCAN+U", "program": "The DFT code, with our own scripts for the modes and their symmetries", "known_error": "In our tests on 11 magnets with a gap, ten of them with a U, half of 62 measured Raman lines were met within 1.2%, and nine in ten within 3.8%."}, "notes": ["Only a few kinds of bond are examined in naming a mode's motion, so it may also stretch others.", "The magnetic order has less symmetry than the atoms, and the modes are averaged over its domains, so any splitting that it causes is left out.", "Scattering by magnons is left out.", "Wavevectors q are in the reciprocal axes of the conventional cell. After ≡ comes the shortest equivalent one.", "The vibrations are calculated without spin–orbit coupling, which can shift them with such heavy atoms.", "The remaining notes are on the crystal's structure and ground state.", "r²SCAN+U can choose the wrong magnetic order, or give one to a crystal that really has none."], "caution": "Some of these results are doubtful; see the notes after them.", "structure": {"cell": {"a": 7.923, "b": 12.336, "c": 5.4}, "sites": [["Bi", "4c", 0, 0.0928, 0.25], ["Mg", "8g", 0.1936, 0.4112, 0.25], ["Cr", "4c", 0, 0.6974, 0.25], ["O", "8e", 0.1687, 0, 0], ["O", "8f", 0, 0.3843, 0.0073], ["O", "8g", 0.1695, 0.7781, 0.25]], "relaxed_in": "r²SCAN+U (U = 1 eV on Cr)", "starting_structure": "a calculated one from the Open Quantum Materials Database"}, "values": {"lines_allowed_by_symmetry": 30, "strongest_line_cm-1": null, "strongest_line_percent_of_area": null, "strongest_line_efficiency_1e-9_per_cm_per_sr": null, "total_efficiency_1e-9_per_cm_per_sr": null, "lines": [{"frequency_cm-1": 25, "symmetry": "B1g", "kinetic_energy_and_motion": "O 66%, Bi 21%"}, {"frequency_cm-1": 89, "symmetry": "B1g", "kinetic_energy_and_motion": "Bi 68%, O 23%"}, {"frequency_cm-1": 100, "symmetry": "B3g", "kinetic_energy_and_motion": "O 46%, Cr 21%, Bi 19%"}, {"frequency_cm-1": 108, "symmetry": "B2g", "kinetic_energy_and_motion": "O 77%, Mg 23%"}, {"frequency_cm-1": 140, "symmetry": "B1g", "kinetic_energy_and_motion": "Cr 37%, Mg 33%, O 20%"}, {"frequency_cm-1": 145, "symmetry": "B3g", "kinetic_energy_and_motion": "Bi 60%, O 40%"}, {"frequency_cm-1": 146, "symmetry": "Ag", "kinetic_energy_and_motion": "Bi 94%"}, {"frequency_cm-1": 168, "symmetry": "B3g", "kinetic_energy_and_motion": "O 57%, Cr 24%, Bi 19%"}, {"frequency_cm-1": 185, "symmetry": "Ag", "kinetic_energy_and_motion": "Cr 42%, O 41%, Mg 15%; shifts CrO₄ groups"}, {"frequency_cm-1": 204, "symmetry": "B2g", "kinetic_energy_and_motion": "O 69%, Mg 31%"}, {"frequency_cm-1": 239, "symmetry": "B1g", "kinetic_energy_and_motion": "Mg 61%, O 39%"}, {"frequency_cm-1": 299, "symmetry": "Ag", "kinetic_energy_and_motion": "Mg 48%, O 46%"}, {"frequency_cm-1": 301, "symmetry": "B3g", "kinetic_energy_and_motion": "O 67%, Mg 18%; bends CrO₄ groups"}, {"frequency_cm-1": 327, "symmetry": "B2g", "kinetic_energy_and_motion": "O 96%; stretches Mg–O"}, {"frequency_cm-1": 352, "symmetry": "B1g", "kinetic_energy_and_motion": "O 56%, Mg 24%, Cr 20%"}, {"frequency_cm-1": 368, "symmetry": "Ag", "kinetic_energy_and_motion": "O 70%, Mg 22%; bends CrO₄ groups"}, {"frequency_cm-1": 379, "symmetry": "B3g", "kinetic_energy_and_motion": "Mg 64%, O 22%; stretches Mg–O"}, {"frequency_cm-1": 384, "symmetry": "B2g", "kinetic_energy_and_motion": "O 75%, Mg 25%"}, {"frequency_cm-1": 389, "symmetry": "B1g", "kinetic_energy_and_motion": "O 60%, Mg 39%; stretches Mg–O"}, {"frequency_cm-1": 399, "symmetry": "Ag", "kinetic_energy_and_motion": "Mg 64%, O 33%"}, {"frequency_cm-1": 438, "symmetry": "B2g", "kinetic_energy_and_motion": "O 83%, Mg 17%; stretches Mg–O"}, {"frequency_cm-1": 445, "symmetry": "Ag", "kinetic_energy_and_motion": "O 53%, Mg 33%; bends CrO₄ groups"}, {"frequency_cm-1": 476, "symmetry": "B1g", "kinetic_energy_and_motion": "O 65%, Mg 28%; bends CrO₄ groups"}, {"frequency_cm-1": 480, "symmetry": "B3g", "kinetic_energy_and_motion": "O 97%"}, {"frequency_cm-1": 550, "symmetry": "B1g", "kinetic_energy_and_motion": "O 94%; stretches Mg–O"}, {"frequency_cm-1": 554, "symmetry": "Ag", "kinetic_energy_and_motion": "O 86%; stretches Mg–O"}, {"frequency_cm-1": 756, "symmetry": "B3g", "kinetic_energy_and_motion": "O 71%, Cr 28%; stretches Cr–O antisymmetrically"}, {"frequency_cm-1": 876, "symmetry": "Ag", "kinetic_energy_and_motion": "O 89%; stretches Cr–O"}, {"frequency_cm-1": 879, "symmetry": "B1g", "kinetic_energy_and_motion": "O 77%, Cr 23%; stretches Cr–O antisymmetrically"}, {"frequency_cm-1": 943, "symmetry": "Ag", "kinetic_energy_and_motion": "O 81%, Cr 19%; stretches Cr–O"}], "optical_modes_by_where_symmetry_allows_them": {"Raman": "9Ag + 9B1g + 5B2g + 7B3g", "infrared": "7B1u + 9B2u + 7B3u", "neither Raman nor infrared": "4Au"}}, "ground_state": {"method": "r²SCAN+U", "program": "dft", "energy_above_hull_meV_per_atom": 58, "magnetic_order": "ferromagnetic", "kind_of_order_is_decided_in_this_method": false}, "notes_on_the_results": {"notes": ["Those differ slightly, which adds to the error of any difference between the runs, and can by itself fail a check.", "The lines' areas aren't calculated. The DFT code gives a magnet's only in a GGA, and in PBEsol without a U this one has no gap, or almost none.", "Its harmonic spectrum, by frozen waves, has a mode of 46i cm⁻¹ at the zone-boundary point q = (1, 0, 0) ≡ (0, 1, 0), so the crystal may distort at 0 K, and all of this is for the undistorted structure.", "The remaining notes are on the crystal's structure and ground state.", "The magnetic order is undecided, since the lowest states are too close to rank with confidence.", "The gap depends on the order: in r²SCAN+U and on the same k-points, another state, with opposed spins and no net moment, has a gap that is 0.13 eV wider.", "In our tests on oxides of tetravalent or pentavalent Cr, so narrow a gap in r²SCAN with a U was typically a quarter of HSE06's. So it may be several times too narrow, though the only one that we could set against measurement was too wide."]}, "run_times": {"this_property": ["r²SCAN+U finite-difference Γ-point phonons with their ground state (20 atoms, 175 k-points, spin-polarised): 13 min on 16 vCPUs (AMD EPYC).", "r²SCAN+U finite-difference Γ-point phonons with their ground state (20 atoms, 576 k-points, spin-polarised): 2.3 h on 16 vCPUs (Intel Xeon).", "PBEsol single point (20 atoms, 48 k-points, spin-polarised): 26 s on 4 vCPUs (Intel Xeon).", "Together these used 40 vCPU-hours."]}}